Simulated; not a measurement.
{"formula": "PtSnSe4", "space_group": "C2/m", "property": "electric field gradients and quadrupole couplings", "method": {"name": "r²SCAN+rVV10", "program": "dft", "known_error": "In our tests on 74 crystals, 83 quadrupole couplings of various elements lay typically 10% from the measured ones, and within 25% four times in five, though small ones can be far off."}, "notes": ["The gradients are for atoms at rest. Vzz is the tensor's principal value of largest size. A site's number counts its element's sites in the structure's order.", "Spin–orbit coupling is left out, which can move the gradients at and beside Pt and Sn. In our tests it moved some heavy elements' by next to nothing, and Bi's in Bi₂Se₃ by over half."], "caution": "The crystal's structure or ground state is in some doubt; see the notes after the results.", "values": {"sites": {"Pt": {"Vzz_1e21_V_per_m2": null}, "Sn": {"Vzz_1e21_V_per_m2": -3.98, "asymmetry": 0.75}, "Se1": {"Vzz_1e21_V_per_m2": 15.0, "asymmetry": 0.37, "Vzz_axis": "at 14° to its shortest bond (to Pt)"}, "Se2": {"Vzz_1e21_V_per_m2": -15.1, "asymmetry": 0.18, "Vzz_axis": "at 74° to its shortest bond (to Pt)"}}}, "structure": {"cell": {"a": 11.817, "b": 3.775, "c": 6.51, "beta": 100.85}, "sites": [["Pt", "2a", 0, 0, 0], ["Sn", "2d", 0, 0.5, 0.5], ["Se", "4i", 0.129, 0, 0.3553], ["Se", "4i", 0.3808, 0, 0.1054]], "relaxed_in": "r²SCAN+rVV10", "starting_structure": "a calculated one from the Open Quantum Materials Database"}, "ground_state": {"method": "r²SCAN+rVV10", "program": "dft", "energy_above_hull_meV_per_atom": 7, "magnetic_order": "none"}, "notes_on_the_results": {"notes": ["In 10²¹ V/m², Vzz comes out as +3.57 (asymmetry 0.05) at Pt. That isn't given as a value, since it's what is left of large parts that cancel, on which our codes have disagreed.", "By Löwdin's projections, Se1's p orbital along the axis of Vzz holds 1.39 electrons, and the two across it 1.51 each on average; Se2's p orbital along the axis of Vzz holds 1.53 electrons, and the two across it 1.40 each on average. These counts move charge from anions to cations, so they compare only between sites with like neighbours, and to about 0.03 electron. In our tests an imbalance of under 0.2 electron followed the gradient poorly.", "The remaining notes are on the crystal's structure and ground state.", "The crystal's relaxation began in space group P-1 with 6 atoms in the primitive cell, and ended within 0.03 Å of the higher symmetry of space group C2/m.", "The crystal lies 7 meV per atom above another structure of this formula, one from our own calculations in space group P-1.", "At its size, the gap in r²SCAN+rVV10 is typically 20 to 40% too narrow, by our tests, and can be under half the real one."]}, "run_times": {"this_property": ["r²SCAN+rVV10 single point with electric field gradients (6 atoms, 288 k-points): 18 s on 4 vCPUs (AMD EPYC).", "r²SCAN+rVV10 single point (6 atoms, 288 k-points): 19 s on 4 vCPUs (AMD EPYC).", "Together these used 2.5 vCPU-minutes."]}}